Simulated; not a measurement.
{"formula": "KOH", "space_group": "P2_1/c", "property": "formation and cohesive energy", "units": {"formation energy": "eV per atom", "cohesive energy": "eV per atom"}, "notes": ["The measured volume is a single paper's, mostly at room temperature, and other papers' can differ from it by 1 or 2%.", "These energies are for 0 K, without zero-point motion, and without spin–orbit coupling unless their method names it.", "The starting structure is a measured one, of the deuterated compound, from the Crystallography Open Database, with 12 atoms in the primitive cell.", "When hot, KOH is cubic, with its OH ions oriented at random. This is an ordered monoclinic form.", "A method without structure_from relaxed the crystal itself. Its time sums all of its runs on this crystal, with any search of magnetic orders. A method with structure_from starts from that ground state, whose runs its time leaves out, and so does one with relaxed_again_from, which then relaxes the crystal by its own method. Runs on elements and free atoms, which many crystals share, are mostly left out too. Machines differ, so like runs' times can differ severalfold. K-points are counted before symmetry."], "calculated": {"learned potentials": [{"method": "MACE-MPA-0 (a learned potential that was trained on PBE), at its own relaxed structure and not DFT's", "program": "UPET 0.3.1; MACE 0.3.16; ASE 3.30", "values": {"formation energy": -1.299}, "vCPU_hours": 0.69, "longest_run": "The learned potentials MACE-MPA-0, PET-MAD, PET-OMat and PET-OMATPES, relaxation in each (12 atoms): 59 s on 4 vCPUs (Intel Xeon)", "time_is_shared_with": ["PET-MAD", "PET-OMATPES", "PET-OMat"]}, {"method": "PET-MAD (a learned potential that was trained on r²SCAN), at its own relaxed structure and not DFT's", "program": "UPET 0.3.1; MACE 0.3.16; ASE 3.30", "values": {"formation energy": -1.452}, "vCPU_hours": 0.69, "longest_run": "The learned potentials MACE-MPA-0, PET-MAD, PET-OMat and PET-OMATPES, relaxation in each (12 atoms): 59 s on 4 vCPUs (Intel Xeon)", "time_is_shared_with": ["PET-OMATPES", "PET-OMat", "MACE-MPA-0"]}, {"method": "PET-OMat (a learned potential that was trained on PBE), at its own relaxed structure and not DFT's", "program": "UPET 0.3.1; MACE 0.3.16; ASE 3.30", "values": {"formation energy": -1.326}, "vCPU_hours": 0.69, "longest_run": "The learned potentials MACE-MPA-0, PET-MAD, PET-OMat and PET-OMATPES, relaxation in each (12 atoms): 59 s on 4 vCPUs (Intel Xeon)", "time_is_shared_with": ["PET-MAD", "PET-OMATPES", "MACE-MPA-0"]}, {"method": "PET-OMATPES (a learned potential that was trained on r²SCAN), at its own relaxed structure and not DFT's", "program": "UPET 0.3.1; MACE 0.3.16; ASE 3.30", "values": {"formation energy": -1.462}, "vCPU_hours": 0.69, "longest_run": "The learned potentials MACE-MPA-0, PET-MAD, PET-OMat and PET-OMATPES, relaxation in each (12 atoms): 59 s on 4 vCPUs (Intel Xeon)", "time_is_shared_with": ["PET-MAD", "PET-OMat", "MACE-MPA-0"]}], "the local density approximation": [{"method": "LDA", "program": "our DFT code", "notes": ["Its PAW files were made for PBE, and in tests two programs' LDA formation energies typically differed by 0.01 eV per atom, and by 0.02 in oxides."], "values": {"formation energy": -1.589}, "volume_above_measured_percent": -13.4, "vCPU_hours": 0.086, "longest_run": "Our DFT code, LDA relaxation (12 atoms, 60 k-points, 9 steps): 17 s on 4 vCPUs (AMD EPYC)"}], "GGAs": [{"method": "BLYP", "program": "our DFT code", "values": {"formation energy": -1.361}, "volume_above_measured_percent": 10.4, "vCPU_hours": 0.16, "longest_run": "Our DFT code, BLYP relaxation (12 atoms, 60 k-points, 20 steps): 65 s on 4 vCPUs (Intel Xeon)"}, {"method": "PBE", "program": "VASP 6.6.1", "values": {"formation energy": -1.326}, "volume_above_measured_percent": 2.6}, {"method": "PBE", "program": "our DFT code", "values": {"formation energy": -1.324}, "volume_above_measured_percent": 3.3, "vCPU_hours": 0.09, "longest_run": "Our DFT code, PBE relaxation (12 atoms, 60 k-points, 18 steps): 30 s on 4 vCPUs (AMD EPYC)"}, {"method": "PBEsol", "program": "our DFT code", "values": {"formation energy": -1.387}, "volume_above_measured_percent": -6.0, "vCPU_hours": 0.096, "longest_run": "Our DFT code, PBEsol relaxation (12 atoms, 60 k-points, 7 steps): 23 s on 4 vCPUs (Intel Xeon)"}, {"method": "PBEsol", "program": "VASP 6.6.1", "values": {"formation energy": -1.392}, "volume_above_measured_percent": -6.3}, {"method": "revPBE", "program": "our DFT code", "values": {"formation energy": -1.227}, "volume_above_measured_percent": 53.9, "vCPU_hours": 0.48, "longest_run": "Our DFT code, revPBE relaxation (12 atoms, 60 k-points, 39 steps): 2.1 min on 4 vCPUs (Intel Xeon)", "notes_on_the_results": {"notes": ["Its relaxed structure has space group Cmcm."]}}, {"method": "RPBE", "program": "our DFT code", "values": {"formation energy": -1.227}, "volume_above_measured_percent": 43.2, "vCPU_hours": 0.36, "longest_run": "Our DFT code, RPBE relaxation (12 atoms, 60 k-points, 34 steps): 1.8 min on 4 vCPUs (Intel Xeon)", "notes_on_the_results": {"notes": ["Its relaxed structure has space group Cmcm."]}}], "GGAs with dispersion forces": [{"method": "BEEF-vdW", "program": "VASP 6.6.1", "values": {"formation energy": -1.343}, "volume_above_measured_percent": 12.8}, {"method": "optB86b-vdW", "program": "VASP 6.6.1", "values": {"formation energy": -1.435}, "volume_above_measured_percent": -3.9}, {"method": "optB88-vdW", "program": "VASP 6.6.1", "values": {"formation energy": -1.479}, "volume_above_measured_percent": -3.5}, {"method": "PBE+D3", "program": "our DFT code", "values": {"formation energy": -1.42}, "volume_above_measured_percent": -3.4, "vCPU_hours": 0.086, "longest_run": "Our DFT code, PBE+D3 relaxation (12 atoms, 36 k-points, 8 steps): 19 s on 4 vCPUs (Intel Xeon)"}, {"method": "rev-vdW-DF2", "program": "VASP 6.6.1", "values": {"formation energy": -1.417}, "volume_above_measured_percent": -2.8}, {"method": "revPBE+D3", "program": "our DFT code", "values": {"formation energy": -1.394}, "volume_above_measured_percent": -0.8, "vCPU_hours": 0.11, "longest_run": "Our DFT code, revPBE+D3 relaxation (12 atoms, 60 k-points, 8 steps): 30 s on 4 vCPUs (Intel Xeon)"}, {"method": "rVV10", "program": "VASP 6.6.1", "values": {"formation energy": -1.459}, "volume_above_measured_percent": -2.7}, {"method": "vdW-DF-cx", "program": "VASP 6.6.1", "values": {"formation energy": -1.39}, "volume_above_measured_percent": -3.7}, {"method": "vdW-DF2", "program": "VASP 6.6.1", "values": {"formation energy": -1.489}, "volume_above_measured_percent": 6.0}, {"method": "vdW-DF3-opt2", "program": "VASP 6.6.1", "values": {"formation energy": -1.445}, "volume_above_measured_percent": -4.7}, {"method": "BEEF-vdW, with its ensemble's spread", "program": "VASP 6.6.1", "relaxed_again_from": "r²SCAN", "uncertainty_of_the_calculation": {"formation energy": 0.15}, "values": {"formation energy": -1.343}}], "meta-GGAs": [{"method": "LAK", "program": "VASP 6.6.1", "values": {"formation energy": -1.491}, "volume_above_measured_percent": -3.0}, {"method": "MS2", "program": "VASP 6.6.1", "values": {"formation energy": -1.328}, "volume_above_measured_percent": -1.7}, {"method": "revTPSS", "program": "VASP 6.6.1", "notes": ["In our tests this functional took one or more elements, which it isn't run on, to energies that seem too low by over 0.1 eV per atom. A compound could do the same."], "values": {"formation energy": -1.247}, "volume_above_measured_percent": 0.0}, {"method": "r²SCAN", "program": "our DFT code", "values": {"formation energy": -1.441, "cohesive energy": 3.45}, "volume_above_measured_percent": -3.2, "vCPU_hours": 0.14, "longest_run": "Our DFT code, r²SCAN relaxation (12 atoms, 60 k-points, 15 steps): 30 s on 4 vCPUs (AMD EPYC)"}, {"method": "r²SCAN", "program": "VASP 6.6.1", "values": {"formation energy": -1.444, "cohesive energy": 3.44}, "volume_above_measured_percent": -3.5}, {"method": "r²SCAN", "program": "ABINIT 10.8.3", "notes": ["With this program's PAW files, the formation energies of some oxides, nitrides and fluorides lay 0.04 to 0.07 eV per atom from another program's in tests."], "values": {"formation energy": -1.431}, "volume_above_measured_percent": -2.8}, {"method": "r²SCAN+D3", "program": "our DFT code", "values": {"formation energy": -1.49}, "volume_above_measured_percent": -5.8, "vCPU_hours": 0.1, "longest_run": "Our DFT code, r²SCAN+D3 relaxation (12 atoms, 60 k-points, 7 steps): 26 s on 4 vCPUs (AMD EPYC)"}, {"method": "r²SCAN+D4", "program": "our DFT code", "values": {"formation energy": -1.463}, "volume_above_measured_percent": -4.3, "vCPU_hours": 0.12, "longest_run": "Our DFT code, r²SCAN+D4 relaxation (12 atoms, 60 k-points, 7 steps): 25 s on 4 vCPUs (Intel Xeon)"}, {"method": "r²SCAN+rVV10", "program": "our DFT code", "values": {"formation energy": -1.481, "cohesive energy": 3.52}, "volume_above_measured_percent": -5.8, "vCPU_hours": 0.22, "longest_run": "Our DFT code, r²SCAN+rVV10 relaxation (12 atoms, 36 k-points, 8 steps): 56 s on 4 vCPUs (AMD EPYC)"}, {"method": "SCAN", "program": "VASP 6.6.1", "values": {"formation energy": -1.465}, "volume_above_measured_percent": -5.2}], "hybrid functionals": [{"method": "B3LYP", "program": "our DFT code", "values": {"formation energy": -1.418}, "volume_above_measured_percent": 5.3, "vCPU_hours": 1.4, "longest_run": "Our DFT code, B3LYP relaxation (12 atoms, 24 k-points, 21 steps): 3.9 min on 16 vCPUs (AMD EPYC)"}, {"method": "HSE06", "program": "our DFT code", "values": {"formation energy": -1.346}, "volume_above_measured_percent": 1.0, "vCPU_hours": 1.1, "longest_run": "Our DFT code, HSE06 relaxation (12 atoms, 24 k-points, 17 steps): 3.0 min on 16 vCPUs (Intel Xeon)"}, {"method": "HSE06", "program": "VASP 6.6.1", "values": {"formation energy": -1.35}, "volume_above_measured_percent": 0.1}, {"method": "HSE06+D3", "program": "our DFT code", "values": {"formation energy": -1.466}, "volume_above_measured_percent": -7.4, "vCPU_hours": 0.54, "longest_run": "Our DFT code, r²SCAN+rVV10 relaxation (12 atoms, 36 k-points, 8 steps): 56 s on 4 vCPUs (AMD EPYC)"}, {"method": "HSEsol", "program": "our DFT code", "values": {"formation energy": -1.404}, "volume_above_measured_percent": -6.5, "vCPU_hours": 0.46, "longest_run": "Our DFT code, HSEsol relaxation (12 atoms, 24 k-points, 6 steps): 47 s on 16 vCPUs (AMD EPYC)"}, {"method": "PBE0", "program": "our DFT code", "values": {"formation energy": -1.356}, "volume_above_measured_percent": 0.5, "vCPU_hours": 1.2, "longest_run": "Our DFT code, PBE0 relaxation (12 atoms, 24 k-points, 19 steps): 3.4 min on 16 vCPUs (Intel Xeon)"}, {"method": "r²SCAN0", "program": "our DFT code", "values": {"formation energy": -1.438}, "volume_above_measured_percent": -4.2, "vCPU_hours": 0.5, "longest_run": "Our DFT code, r²SCAN0 relaxation (12 atoms, 24 k-points, 6 steps): 60 s on 16 vCPUs (AMD EPYC)"}, {"method": "r²SCANh", "program": "our DFT code", "values": {"formation energy": -1.44}, "volume_above_measured_percent": -3.7, "vCPU_hours": 0.45, "longest_run": "Our DFT code, r²SCANh relaxation (12 atoms, 24 k-points, 5 steps): 50 s on 16 vCPUs (Intel Xeon)"}], "the RPA": [{"method": "RPA", "program": "VASP 6.6.1", "structure_from": "r²SCAN", "uncertainty_of_the_calculation": {"formation energy": 0.03}, "notes": ["The RPA's orbitals, r²SCAN's and not PBEsol's, were chosen here partly because they matched measured energies and volumes slightly better, in tests that may have included this crystal."], "values": {"formation energy": -1.45}}], "quantum Monte Carlo and coupled clusters": [{"method": "AFQMC", "program": "Our DFT code; VASP 6.6.1", "structure_from": "r²SCAN", "uncertainty_of_the_calculation": {"cohesive energy": 0.09}, "notes": ["Our DFT code calculated the energy by auxiliary-field quantum Monte Carlo (AFQMC) for the structure that r²SCAN relaxed, in a supercell of 12 atoms at one k-point, with a basis made from PBEsol's orbitals. VASP carried it to the infinite crystal by the random-phase approximation (RPA) on Hartree–Fock orbitals."], "values": {"cohesive energy": 3.45}}, {"method": "diffusion Monte Carlo", "program": "QMCPACK 4.4.0; Quantum ESPRESSO 7.5", "structure_from": "r²SCAN", "uncertainty_of_the_calculation": {"cohesive energy": 0.08}, "values": {"cohesive energy": 3.46}}]}, "without_a_value": [{"methods": ["AM05 in VASP"], "why": "It ran, and gave no value of this that we count. Its report says: Elemental O couldn't be calculated in AM05, so there is no formation energy."}, {"methods": ["r²SCAN-L in VASP"], "why": "Our set-up doesn't run it."}, {"methods": ["OFR2 in VASP"], "why": "Our set-up doesn't run it."}]}